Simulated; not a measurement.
{"formula": "Y(CN2)F", "space_group": "P2_1/m", "property": "point defect", "of": {"defect": "interstitial Y"}, "method": {"name": "DD-RSH-CAM supercell at one k-point, with the atoms held where r²SCAN left them after a search in PBEsol, and corrected for its size", "program": "VASP 6.6.1, with our DFT code for the band gap and the permittivities, and pydefect 0.10.1 for the correction"}, "notes": ["Charges from +3 to −3 were calculated, in a supercell of 80 atoms whose images lie 10.5 Å apart. There, at one mean-value k-point, away from Γ, VASP relaxed 19 defect structures with PBEsol, and then, with r²SCAN, the best at each charge that the defect held. A relaxation stops, often at its first step in the second functional, once it is predicted to gain under 4 meV more in the first or 8 meV in the second, and that gain is counted. One that runs out of steps may have up to 50 meV left. The size correction (after Kumagai and Oba) uses a static permittivity of 8.2 to 13.9 by axis.", "Each charge's spin was chosen at a k-point that splits degenerate levels, and in PBEsol unless another came close there, so a higher one may be the true one. Only its likeliest places were calculated, so a lower one may have been missed. Only the nearest neighbours are listed, so longer bonds may be left out.", "In our tests on seven alkali halides, DD-RSH-CAM's gap was within 0.45 eV of the measured one in five, and 0.8 and 1.3 eV too wide in the two fluorides. So this gap may be too wide, and levels may lie nearer one edge or both than is given.", "The remaining notes are on the crystal's structure and ground state.", "The gap in r²SCAN is typically 20 to 30% too narrow, by our tests."], "caution": "Some of these results are doubtful; see the notes after them.", "values": {"host_band_gap_eV": 5.74, "stable_charges": null, "transition_levels": [{"charges": "+3/+1", "above_valence_band_eV": 3.25, "below_conduction_band_eV": 2.49}, {"charges": "+1/0", "above_valence_band_eV": 4.35, "below_conduction_band_eV": 1.39}, {"charges": "0/-3", "above_valence_band_eV": null, "below_conduction_band_eV": null}]}, "structure": {"cell": {"a": 5.421, "b": 3.504, "c": 6.452, "beta": 97.38}, "sites": [["Y", "2e", 0.1443, 0.25, 0.2687], ["C", "2e", 0.3517, 0.25, 0.8318], ["N", "2e", 0.1381, 0.25, 0.8803], ["N", "2e", 0.5595, 0.25, 0.7831], ["F", "2e", 0.8346, 0.25, 0.4867]], "relaxed_in": "r²SCAN", "starting_structure": "a calculated one from the Alexandria database"}, "ground_state": {"method": "r²SCAN", "program": "our DFT code", "energy_above_hull_meV_per_atom": 12, "magnetic_order": "none"}, "notes_on_the_results": {"notes": ["VASP then ran DD-RSH-CAM on seven of the defect's structures and on the perfect cell, with the atoms held. Those are the states that were stable in r²SCAN or might become so, and the hybrid hasn't tested any other charge. The valence-band top is the perfect cell's highest level, moved by r²SCAN's step from its k-point to the true top, and the gap of 5.7 eV is DD-RSH-CAM's by our DFT code. DD-RSH-CAM's share of exact exchange falls from 100% at short range to 26% at long range, which is the inverse of the crystal's electronic permittivity, and is half way between at 0.3 Å.", "The study in r²SCAN has these doubts. The closed shell at a charge of −1 came out unstable beside a stable open one, from whose structure it wasn't started. So a lower form or spin of it may have been missed, and its energy and levels aren't settled. The hybrid ran only on its structures, so a level beside a charge of −1 isn't settled here either.", "As the Fermi level rises through the gap, the defect's charge seems to go from +3 to +1, then 0, then −3. (+3/+1) lies 3.25 eV above the valence-band top and 2.49 eV below the conduction-band bottom. It takes more than one electron at once (negative U), and there the charge +2 lies 0.41 eV higher. (+1/0) lies 4.35 eV above the valence-band top and 1.39 eV below the conduction-band bottom. (0/−3) isn't settled, and came out 5.16 eV above the valence-band top and 0.58 eV below the conduction-band bottom. It takes more than one electron at once (negative U), and there the charge −1 lies 0.51 eV higher and −2 lies 0.44 eV higher.", "Counting from the valence-band top, the study from r²SCAN's energies, in HSE06's gap of 4.6 eV, has (+3/+1) at 2.50 eV; (+1/0) at 3.45 eV; (0/−3) at 4.39 eV. That puts (+3/+1) 2.05 eV, (+1/0) 1.11 eV and (0/−3) 0.17 eV below HSE06's conduction-band bottom. Not all of that study's levels are settled.", "At a charge of +3, it has 3 F at 2.17 to 2.39 Å, 6 N at 2.40 to 2.78 Å and 2 C at 2.45 Å, and one Y atom has moved 1.5 Å away from it. At a charge of +1, it has 2 F at 2.18 to 2.36 Å, 6 N at 2.22 to 2.80 Å and 2 C at 2.50 to 2.56 Å, and one Y atom has moved 1.4 Å away from it. At a charge of 0, with one unpaired electron and 39% of the atoms' spin on one C and one N, it has 5 N at 2.18 to 2.63 Å, 2 F at 2.19 to 2.42 Å and 2 C at 2.51 to 2.55 Å, and one Y atom has moved 1.4 Å away from it. At a charge of −3, it has 6 N at 2.23 to 2.38 Å, 3 C at 2.51 to 2.57 Å and 1 F at 2.64 Å, and 3 C atoms have moved 0.6 to 0.7 Å away from it.", "At a charge of 0, DD-RSH-CAM leaves a force of 1.1 eV/Å, net of any in the perfect cell, on an atom, so that state might gain up to some tenths of an eV by relaxing."], "on_the_method": {"known_error": "This sort of defect wasn't checked systematically, but donors' levels deeper than 0.1 eV were 0.4 eV from measured ones on average, and anion vacancies' 0.2 eV."}}, "run_times": {"this_property": ["Our DFT code, r²SCAN DFPT permittivity and Born charges with their ground state (10 atoms, 80 k-points, further k-points of its own for the field's response): 7 s on 16 vCPUs (AMD EPYC).", "Our DFT code, RPA@r²SCAN dielectric matrix at one q-point with its ground state (10 atoms, 4 k-points, 1,091 empty bands, 150 eV screening cutoff): 18 s on 16 vCPUs (Intel Xeon).", "Our DFT code, DD-RSH-CAM single point (10 atoms, 48 k-points): 28 s on 16 vCPUs (Intel Xeon).", "Our DFT code, DD-RSH-CAM's screened stand-in single point with band energies (10 atoms, 48 k-points, bands at 1 k-point): 16 s on 16 vCPUs (AMD EPYC).", "Our DFT code, r²SCAN single point (10 atoms, 80 k-points): 6 s on 4 vCPUs (Intel Xeon).", "Our DFT code, HSE06 single point with band energies (10 atoms, 48 k-points, bands at 1 k-point): 19 s on 16 vCPUs (AMD EPYC).", "Our DFT code, r²SCAN single point with band energies (10 atoms, 160 k-points, bands at 4 k-points): 9 s on 4 vCPUs (Intel Xeon).", "Our DFT code, r²SCAN DFPT Γ-point phonons, permittivity and Born charges with their ground state (10 atoms, 80 k-points, further k-points of its own for the field's response): 14 s on 16 vCPUs (AMD EPYC).", "pydefect, finite-size charge corrections, 28 runs: 1 to 4 s each on 4 vCPUs, summing to 74 s.", "Its runs, timed or not, include those on the perfect crystal, and the semilocal search for the defect's structures."]}}